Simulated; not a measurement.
{"formula": "La2Rh4SnP3", "space_group": "P-4m2", "property": "Bader charges", "method": {"name": "r²SCAN, with Bader's analysis of the density", "program": "our DFT code", "known_error": "In our tests on over 100 crystals, our DFT code's and VASP's mean charges of an element differed by 0.01 e in the median, and by about 0.3 e at most, in perchlorates, where our DFT code's match a calculation with all the electrons."}, "notes": ["Sites are numbered by element in the order of the structure's list, and are given only where an element's atoms differ by 0.05 e or more.", "A Bader charge is not an oxidation state: in a salt it's usually smaller, and in an alloy it also counts how the atoms share the space.", "Our own script averages the atoms' charges, and gives any maximum of the density on a bond between two like atoms of a non-metal or metalloid to those atoms.", "Electrons between the atoms, as in an electride, count as an atom's unless the density has a maximum there.", "The values leave out spin–orbit coupling."], "values": {"mean_charges_e": {"La": 1.58, "Rh": -0.52, "Sn": 0.52, "P": -0.53}, "charges_of_unlike_sites_e": {"Rh1": -0.29, "Rh2": -0.29, "Rh3": -0.75, "P1": -0.61, "P2": -0.49}, "mean_basin_volumes_Å3": {"La": 20.0, "Rh": 18.0, "Sn": 17.7, "P": 16.9}}, "structure": {"cell": {"a": 4.158, "c": 10.419}, "sites": [["La", "2g", 0, 0.5, 0.2407], ["Rh", "1a", 0, 0, 0], ["Rh", "1b", 0.5, 0.5, 0], ["Rh", "2g", 0, 0.5, 0.6488], ["Sn", "1c", 0.5, 0.5, 0.5], ["P", "1d", 0, 0, 0.5], ["P", "2g", 0, 0.5, 0.8724]], "relaxed_in": "r²SCAN", "starting_structure": "a calculated one from the Alexandria database"}, "ground_state": {"method": "r²SCAN", "program": "our DFT code", "energy_above_hull_meV_per_atom": 113, "magnetic_order": "none"}, "run_times": {"this_property": ["Our DFT code, r²SCAN single point with Bader charges (10 atoms, 486 k-points): 52 s on 4 vCPUs (Intel Xeon)."]}}